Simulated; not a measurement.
{"formula": "RbOsTeO6", "space_group": "P312", "property": "Bader charges", "method": {"name": "r²SCAN, with Bader's analysis of the density", "program": "our DFT code", "known_error": "In our tests on over 100 crystals, our DFT code's and VASP's mean charges of an element differed by 0.01 e in the median, and by about 0.3 e at most, in perchlorates, where our DFT code's match a calculation with all the electrons."}, "notes": ["A Bader charge is not an oxidation state: in a salt it's usually smaller, and in an alloy it also counts how the atoms share the space.", "Our own script averages the atoms' charges, and gives any maximum of the density on a bond between two like atoms of a non-metal or metalloid to those atoms.", "The values leave out spin–orbit coupling.", "The remaining notes are on the crystal's structure and ground state.", "The magnetic orders were compared without spin–orbit coupling, which is strong on Os, and can change which is lowest.", "r²SCAN can choose the wrong magnetic order, or give one to a crystal that really has none."], "caution": "The crystal's structure or ground state is in some doubt; see the notes after the results.", "structure": {"cell": {"a": 5.229, "c": 6.358}, "sites": [["Rb", "1a", 0, 0, 0], ["Os", "1d", "1/3", "2/3", 0.5], ["Te", "1f", "2/3", "1/3", 0.5], ["O", "6l", -0.0014, 0.3774, 0.669]], "relaxed_in": "r²SCAN", "starting_structure": "a calculated one from the Alexandria database"}, "values": {"mean_charges_e": {"Rb": 0.92, "Os": 2.36, "Te": 3.3, "O": -1.1}, "mean_basin_volumes_Å3": {"Rb": 27.1, "Os": 11.1, "Te": 9.1, "O": 15.6}}, "ground_state": {"method": "r²SCAN", "program": "our DFT code", "energy_above_hull_meV_per_atom": 16, "magnetic_order": "antiferromagnetic"}, "notes_on_the_results": {"notes": ["The basins leave out 6% of the cell, where the density is under 0.001 electrons per bohr³.", "The remaining notes are on the crystal's structure and ground state.", "A non-collinear magnetic order, of which none was calculated, is likely to be lower.", "Without a U, the gap in r²SCAN of a compound with moments on an open d shell can be several times too narrow."]}, "run_times": {"this_property": ["Our DFT code, r²SCAN single point with Bader charges (18 atoms, 120 k-points, spin-polarised): 32 s on 16 vCPUs (Intel Xeon)."]}}